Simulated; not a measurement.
{"formula": "RbCaSb", "space_group": "P4/nmm", "property": "dielectric response", "method": {"name": "r²SCAN perturbation theory for the field, and r²SCAN+rVV10 finite displacements for the vibrations, at 0 K", "program": "dft", "known_error": "In our tests against measurements, in r²SCAN, electronic permittivities of main-group and closed-shell compounds were typically 4% too high (65 crystals), and static ones under 20 were 4% off (85, mostly measured at room temperature)."}, "notes": ["The indices and the reflectance, at normal incidence, hold well below the gap and above the vibrations, and the polarisability is by Clausius and Mossotti's relation. A single permittivity is a mean over directions, and the single index and the reflectance follow from the mean electronic permittivity. The principal indices are listed lowest first, and the birefringence is their spread.", "Tensors have x along a and y in the plane of a and b, and a Born tensor is that of the atom at its site's listed position, with a row for each direction of the field.", "The listed frequencies are harmonic, at Γ and transverse, with each degenerate set given once. Stability away from Γ wasn't calculated.", "The values leave out spin–orbit coupling.", "The remaining notes are on the crystal's structure and ground state.", "The gap in r²SCAN+rVV10 is typically 20 to 30% too narrow, by our tests."], "values": {"static_permittivity": 10.1, "electronic_permittivity": 5.41, "ionic_permittivity": 4.74, "refractive_index": 2.33, "principal_refractive_indices": [2.225, 2.374, 2.374], "birefringence": 0.149, "reflectance_below_the_gap": 0.159, "electronic_polarisability_Å3_per_formula_unit": 17.2, "static_permittivity_tensor": [[11.3, 0, 0], [0, 11.3, 0], [0, 0, 7.88]], "electronic_permittivity_tensor": [[5.64, 0, 0], [0, 5.64, 0], [0, 0, 4.95]], "born_charges_e": [{"site": "Rb", "mean": 1.16, "tensor": [[1.05, 0, 0], [0, 1.05, 0], [0, 0, 1.37]]}, {"site": "Ca", "mean": 1.45, "tensor": [[1.8, 0, 0], [0, 1.8, 0], [0, 0, 0.76]]}, {"site": "Sb", "mean": -2.62, "tensor": [[-2.86, 0, 0], [0, -2.86, 0], [0, 0, -2.13]]}], "infrared_active_frequencies_cm-1": [50, 85, 171, 188], "permittivity_that_each_adds": [2.47, 0.87, 1.29, 0.1], "other_optical_frequencies_cm-1": [54, 77, 83, 101, 136, 204], "highest_polar_longitudinal_frequency_cm-1": 199}, "structure": {"origin_choice": 2, "cell": {"a": 5.354, "c": 8.433}, "sites": [["Rb", "2c", 0.25, 0.25, 0.365], ["Ca", "2a", 0.75, 0.25, 0], ["Sb", "2c", 0.25, 0.25, 0.803]], "relaxed_in": "r²SCAN+rVV10", "starting_structure": "a calculated one from the Materials Project"}, "ground_state": {"method": "r²SCAN+rVV10", "program": "dft", "energy_above_hull_meV_per_atom": 0, "magnetic_order": "none"}, "notes_on_the_results": {"notes": ["Of the 4.74 that the ions add to the mean permittivity, 2.47 comes from the vibration at 50 cm⁻¹ (kinetic energy 65% Rb and 27% Sb), 1.29 from that at 171 cm⁻¹ (77% Ca and 23% Sb) and 0.87 from that at 85 cm⁻¹ (63% Rb and 35% Sb). The polar vibrations' mean frequency, weighted by what each adds and taken over inverse squares, is 64 cm⁻¹.", "The lowest optical vibration's kinetic energy is 65% Rb and 27% Sb, and the highest one's 94% Ca.", "The structure's symmetry forbids piezoelectricity."]}, "run_times": {"this_property": ["r²SCAN+rVV10 finite-difference Γ-point phonons with their ground state (6 atoms, 64 k-points): 22 s on 16 vCPUs (AMD EPYC).", "r²SCAN DFPT permittivity and Born charges with their ground state (6 atoms, 64 k-points, further k-points of its own for the field's response): 26 s on 4 vCPUs (AMD EPYC).", "Together these used 7.6 vCPU-minutes."]}}